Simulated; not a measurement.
{"formula": "Cs2Ag2PbF6", "space_group": "C2/m", "property": "refractive index and optical absorption", "method": {"name": "r²SCAN by independent particles, moved to HSE06's gap, without excitons, local fields, phonons or spin–orbit coupling", "program": "dft", "known_error": "In our tests on 54 crystals with direct gaps over 1.2 eV, it missed the refractive index measured below the gap by 3% on average, while Abbe numbers were about a quarter too high, and absorption near the edge was often only half the measured."}, "notes": ["If p, d or f levels of Pb form a band edge, spin–orbit coupling mixes them, which can brighten a weak or forbidden transition, though not one that parity forbids.", "The onsets rest on HSE06's gap, which is too narrow in such halides, and leave out excitons, which lower a real edge and so take back part of that error. In our tests on five, that gap lay from 1.5 eV under the measured edge of absorption to 0.3 above it.", "In our tests on five halides of Tl or Pb, HSE06's gap with the coupling was 0.4 to 1.0 eV narrower than the measured one.", "Coordinates of k are in the reciprocal axes of the conventional cell.", "The remaining notes are on the crystal's structure and ground state.", "r²SCAN puts Cu's and Ag's filled d levels too high, so such a compound's gap is typically 1 to 2 eV too narrow, and can close.", "With spin–orbit coupling a gap in r²SCAN is usually too narrow, so it needn't be nearer the real one than the gap without."], "caution": "Some of these results are doubtful; see the notes after them.", "values": {"refractive_index_at_long_wavelengths": 1.68, "electronic_permittivity": 2.81, "refractive_index_at_589_nm": 1.7, "refractive_index_at_589_nm_by_polarisation": {"along b": 1.69, "at 23° from a": 1.7, "at 50° from c": 1.73}, "birefringence_at_long_wavelengths": 0.043, "birefringence_at_589_nm": 0.046, "abbe_number": 31, "onset_of_direct_absorption_at_1_per_μm_eV": 4.42, "onset_above_band_gap_eV": 0.14, "onset_of_direct_absorption_at_10_per_μm_eV": 4.55, "direct_absorption_at_589_nm_per_μm": 0, "efficiency_of_an_ideal_solar_cell_0.5_μm_thick_by_direct_absorption_percent": 0.0}, "structure": {"cell": {"a": 12.384, "b": 6.399, "c": 6.635, "beta": 117.23}, "sites": [["Cs", "4i", 0.2317, 0, 0.6801], ["Ag", "4i", 0.4162, 0, 0.2736], ["Pb", "2a", 0, 0, 0], ["F", "4i", 0.2195, 0, 0.1306], ["F", "8j", 0.0544, 0.2559, 0.3033]], "relaxed_in": "r²SCAN", "starting_structure": "a calculated one from the Alexandria database"}, "ground_state": {"method": "r²SCAN", "program": "dft", "energy_above_hull_meV_per_atom": 69, "magnetic_order": "none"}, "notes_on_the_results": {"notes": ["Every transition is moved up by 1.08 eV, which makes the least direct gap 4.42 eV, as in HSE06. The band gap in HSE06 is 4.28 eV, and without phonons nothing is absorbed between the two.", "The transition across r²SCAN's least direct gap, at the zone-boundary point k = (0.5, 0.5, 0), is weak: its Kane energy 2|p|²/m is 0.72 eV, as a mean over polarisations. No transition at that point up to 3.0 eV higher has a mean Kane energy of 1 eV.", "The polarisations' onsets lie close together: their spread, from where one reaches 1 per μm to where all do, is 0.03 eV.", "Up to 11 eV, the mean ε₂, smoothed by 0.1 eV, has peaks of 1.5 at 4.8 eV, 1.0 at 5.5 eV and 2.6 at 8.1 eV.", "Spin–orbit coupling, which is left out, narrows the least direct gap by 0.12 eV, and may move the onsets by as much."]}, "run_times": {"this_property": ["HSE06 single point with band energies (11 atoms, 3×3×3 k-mesh, bands at 7 k-points): 19 s on 16 vCPUs (Intel Xeon).", "r²SCAN single point with independent-particle optics (11 atoms, 72 k-points, 36-point k-mesh for the optics, 101 bands, k·p interpolation between the k-points): 98 s on 4 vCPUs (Intel Xeon).", "r²SCAN single point with independent-particle optics (11 atoms, 72 k-points, 1 k-point for the optics, 21 empty bands): 37 s on 4 vCPUs (Intel Xeon).", "Together these used 14 vCPU-minutes."]}}